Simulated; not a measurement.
{"formula": "Ra2MgPoO6", "space_group": "Fm-3m", "property": "spin–orbit splittings at the band edges", "method": {"name": "r²SCAN with spin–orbit coupling", "program": "dft", "known_error": "In our tests on 11 semiconductors with no atom heavier than tellurium, r²SCAN's split-off energies were typically 5% under the measured ones (in Carrier and Wei, arXiv:cond-mat/0403409), while its gaps are usually too narrow, and its spin splittings have had only one test against measurement (Sakano et al., arXiv:1205.3005)."}, "notes": ["The bands, and so the gap, were made self-consistent with spin–orbit coupling, with no atom moved.", "The crystal has an inversion, which with time reversal keeps every level twofold, so no band's spins are split.", "The remaining notes are on the crystal's structure and ground state.", "Nearly all the compounds of Po and Ra from which the hull is built are copies of like elements' compounds, so a missing competing phase is likelier than usual."], "caution": "Some of these results are doubtful; see the notes after them.", "values": {"r²SCAN_gap_without_the_coupling_eV": 0.82, "r²SCAN_gap_with_the_coupling_eV": 0.86, "valence_top_at": "Γ", "conduction_bottom_at": "Γ", "valence_spin_splitting_meV": 0, "valence_spin_splitting_coefficient_α_eV_Å": 0, "conduction_spin_splitting_meV": 0, "conduction_spin_splitting_coefficient_α_eV_Å": 0}, "structure": {"cell": {"a": 8.423}, "sites": [["Ra", "8c", 0.25, 0.25, 0.25], ["Mg", "4a", 0, 0, 0], ["Po", "4b", 0.5, 0.5, 0.5], ["O", "24e", 0.2556, 0, 0]], "relaxed_in": "r²SCAN", "starting_structure": "a guess, made by putting other elements into another crystal's structure, with its cell estimated from like compounds, by learned potentials and a fit to DFT's volumes"}, "ground_state": {"method": "r²SCAN", "program": "dft", "energy_above_hull_meV_per_atom": 0, "magnetic_order": "none"}, "notes_on_the_results": {"notes": ["Without the coupling, the valence edge at Γ is a threefold level. With it, the second pair of levels there lies under 1 meV lower than the first, and the third 18 meV lower. The closest fit to one threefold level has a split-off energy of 18 meV. That doesn't count as a value, since without the coupling another level lies 305 meV lower, and the coupling here may be strong enough to mingle the two.", "Without the coupling, the conduction edge isn't a threefold level that lies clear of the other bands, so it gets no split-off energy.", "The remaining notes are on the crystal's structure and ground state.", "Spin–orbit coupling narrows the gap in r²SCAN little, if at all. In our tests on such compounds of Pb, Bi or Po, that gap was typically 20 to 30% narrower than HSE06's, which may itself be too wide."]}, "run_times": {"this_property": ["r²SCAN+SOC single point with band energies (10 atoms, 5×5×5 k-mesh, with a search for the band edges over many further k-points): 48 s on 16 vCPUs (Intel Xeon)."]}}